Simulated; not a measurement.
{"formula": "MgNiRh2B", "space_group": "P4/mmm", "property": "magnetic ground state among collinear orders", "method": {"name": "r²SCAN", "program": "dft", "known_error": "On metals of V to Ni other than oxides and halides in our tests, it told rightly whether a magnet has a net moment or is an antiferromagnet in 82 of 96, made strong magnets' net moments 14% too large on average, and gave moments to 13 of 22 that have no magnetic order. Its competing phases and elements may have used any of our builds. Put on one zero, their energies agreed within 0.13 meV per atom in nine of ten, but about one magnetic run in fifty ended in another state."}, "notes": ["The moments are spins alone, and a site's is that within a sphere whose radius is about 0.4 of its atom's shortest bond.", "Moments that are too large can reverse the polarisation's sign, as they do in iron.", "In our tests r²SCAN made most magnetic metals' net moments too large, a few by over half. A weak moment can be several times too large, and even a large one may not be real."], "caution": "Some of these results are doubtful; see the notes after them.", "structure": {"cell": {"a": 4.073, "c": 3.836}, "sites": [["Mg", "1a", 0, 0, 0], ["Ni", "1c", 0.5, 0.5, 0], ["Rh", "2e", 0, 0.5, 0.5], ["B", "1d", 0.5, 0.5, 0.5]], "relaxed_in": "r²SCAN", "starting_structure": "a calculated one from the Alexandria database"}, "values": {"magnetic_order": "ferromagnetic", "kind_of_order_is_decided_in_this_method": true, "net_moment_μB_per_formula_unit": 0.87, "magnetisation_T": 0.16, "site_moments_μB": {"Ni": 0.5, "Rh": 0.22, "B": -0.03}, "spin_polarisation_at_fermi_level_percent": -71, "list_of_orders": [{"order": "parallel spins", "energy_meV_per_magnetic_atom": 0}, {"order": "spins opposed in all of the Ni–Ni pairs at 3.84 Å and all at 4.07 Å (no moment on Rh)", "energy_meV_per_magnetic_atom": 31}, {"order": "spins opposed in none of the Ni–Ni pairs at 3.84 Å and half at 4.07 Å (0.3 μB on Ni and 0.1 μB on Rh)", "energy_meV_per_magnetic_atom": 50}, {"order": "spins opposed in all of the Ni–Ni pairs at 3.84 Å and half at 4.07 Å (0.3 μB on Ni and no moment on Rh)", "energy_meV_per_magnetic_atom": 51}]}, "ground_state": {"method": "r²SCAN", "program": "dft", "energy_above_hull_meV_per_atom": 77}, "notes_on_the_results": {"notes": ["By their coarse meshes of k-points, the list's energies can be several meV off.", "The polarisation is averaged over about 0.1 eV, and is negative since it favours the minority spin.", "This is the lowest state found from 11 collinear starts. The list's distances and energies, per Ni, are from rougher runs with fewer k-points, on the structure relaxed from parallel spins. With the full k-points, and relaxed only where that promised a gain, the best other state lies 29 meV per Ni higher. The list leaves out the state without moments, which lies at +55."]}}